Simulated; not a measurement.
{"material": "amorphous Y₀.₆P₀.₄O₁.₉ on GaN", "family": "amorphous insulators on GaN and silicon carbide", "design": {"channel": "GaN", "host": "Y", "guest": "P", "share": 0.4, "nitrogen": 0}, "what": "band alignment of amorphous Y₀.₆P₀.₄O₁.₉ on GaN(0001)", "method": "The line-up is the mean of 10 stacks in r²SCAN, and the insulator's edges are the median of 6 vibrating cells in dielectric-dependent PBE0. All were quenched with the learned potential PET-MAD. The channel's edges are HSE06's, with spin–orbit coupling. The code is our DFT code, but for the channel's lattice and spin–orbit shift and the permittivity, which are VASP's. The interfaces are abrupt, with no interlayer. A stack has a gap if r²SCAN gives it over 0.3 eV at its one k-point. The others are averaged in, and the barriers are unsound if they are the majority. The optical permittivity is from r²SCAN in VASP.", "check_against_measurements": {"summary": "Barriers for holes were compared with 18 photoemission values from three groups, mostly of simple oxides on GaN. A change of insulator within one group's values was 0.63 eV off, against 1.03 eV for predicting no change, but among the metal oxides alone it was hardly better than predicting no change. Barriers for electrons failed the same check (1.6 eV off, no better than no change), and oxynitrides, the interface's own dipole and the other properties are unchecked.", "properties": {"barrier for holes": {"bar": "missed, with an error in a change of 0.63 eV, where 0.5 was allowed and predicting no change gives 1.03", "least_change_taken_as_resolved": "0.65 eV"}}, "failed": {"barrier for electrons": "an error in a change of 1.63 eV, against a bar of 0.50 and 1.60 for predicting no change"}}, "known_limit": "Against 12 measured cases on GaN and SiC, ten of this method's conduction edges were within about 0.8 eV, as often high as low. MgO's was about 3 eV too low, and that of an oxide of Al and Ti 1.5 eV too high. So a change in the barrier for electrons between insulators was no better than predicting none.", "caveats": ["By our own rule, a cell is partly crystallised if its cations' strongest Bragg peak is over half a perfect crystal's. Glassy ones have 0.15 to 0.4 of it, and some lie between.", "The hybrid's gaps of these glasses can miss those of real films by about 2 eV either way. Silica's is 9.9 eV against a measured 8.9 (Afanas'ev and Stesmans, 2000), and MgO's barriers on GaN are 2.3 eV for holes and 0.1 for electrons, against a measured 1.2 and 2.8 (Supardan and colleagues, 2019)."], "percent_of_stacks_with_a_gap": 100.0, "channel_gap_ev": 3.154, "values": {"electron_barrier_ev": 2.894, "hole_barrier_ev": 1.408, "insulator_gap_ev": 7.456, "density_g_cm3": 3.871, "optical_permittivity": 2.956}, "standard_errors_of_sampling": {"electron_barrier_ev": 0.128, "hole_barrier_ev": 0.123, "insulator_gap_ev": 0.106, "density_g_cm3": 0.032, "optical_permittivity": 0.019}, "partly_crystallised_but_counted_with_the_rest": {"stacks": "0 of 10", "cells_of_the_glass": "0 of 6"}, "definitions": "The barrier for holes is the channel's valence edge less the insulator's, and that for electrons is the insulator's conduction edge less the channel's. By our own rule, the glass's valence edge passes over one filled level for every 20 anions, which in oxides usually puts it 0.2 to 0.7 eV under the highest, and with nitrogen can put it further. Its conduction edge passes over up to as many empty levels that are spread over fewer than ten atoms.", "run_times": ["r²SCAN and HSE06 on the channel's crystal in our DFT code (4 atoms): 11 s on 16 vCPUs (Intel Xeon).", "melt, quench and vibrations of the glass with PET-MAD, 6 runs (104 atoms): 1,890 to 2,633 s each on 4 vCPUs (AMD EPYC).", "r²SCAN relaxation of the glass in our DFT code, 6 runs (104 atoms): 141 to 347 s each on 16 vCPUs (AMD EPYC, Intel Xeon).", "levels of the glass in our DFT code, once with HSE06 and twice with dielectric-dependent PBE0, 6 runs (104 atoms): 183 to 404 s each on 16 vCPUs (AMD EPYC, Intel Xeon).", "melt and quench of the insulator on the channel with PET-MAD, 10 runs (287 atoms): 1,027 to 2,068 s each on 16 vCPUs (AMD EPYC).", "r²SCAN relaxation of the stack in our DFT code, 10 runs (377 atoms): 398 to 692 s each on 16 vCPUs (AMD EPYC, Intel Xeon)."]}